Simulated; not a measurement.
{"formula": "Rb3IO5", "space_group": "Cmcm", "property": "elastic stiffness", "method": {"name": "r²SCAN, from the stresses under strains of about 1% with the atoms relaxed, at 0 K", "program": "dft", "known_error": "In our tests of r²SCAN on semiconductors and insulators without moments, the bulk modulus was typically 6% from the measured one (167 crystals), and the shear modulus 4%, mostly too high (57)."}, "notes": ["The constants are the independent ones, in Voigt's notation, with x along a and y in the plane of a and b.", "The values leave out spin–orbit coupling.", "The remaining notes are on the crystal's structure and ground state.", "The gap in r²SCAN is typically 20 to 30% too narrow, by our tests."], "caution": "Some of these results are doubtful; see the notes after them.", "structure": {"cell": {"a": 9.315, "b": 8.506, "c": 8.828}, "sites": [["Rb", "4c", 0, 0.197, 0.25], ["Rb", "8e", 0.2679, 0, 0], ["I", "4c", 0, 0.7369, 0.25], ["O", "4c", 0, 0.5216, 0.25], ["O", "8f", 0, 0.1639, 0.566], ["O", "8g", 0.1999, 0.741, 0.25]], "relaxed_in": "r²SCAN", "starting_structure": "a calculated one from the Materials Cloud three-dimensional crystals database, as copied in the data set Massive Atomic Diversity"}, "values": {"bulk_modulus_GPa": null, "shear_modulus_GPa": null, "young_modulus_GPa": null, "poisson_ratio": null, "elastically_stable": false, "elastic_constants_GPa": {"C11": 68.3, "C12": 15.2, "C13": 26.8, "C22": 37.2, "C23": 25.8, "C33": 67.4, "C44": -1.0, "C55": 21.0, "C66": 18.7}, "density_g_per_cm3": 4.4}, "ground_state": {"method": "r²SCAN", "program": "dft", "energy_above_hull_meV_per_atom": 0, "magnetic_order": "none"}, "notes_on_the_results": {"notes": ["The crystal is mechanically unstable, and has no moduli: the strain ε₄ lowers its energy. That strain's stiffness is so near zero that a small error could reverse this."]}, "run_times": {"this_property": ["r²SCAN relaxation in a fixed cell for the elastic constants, 7 runs (18 atoms, 72 k-points): from 13 s (3 steps) to 32 s (6 steps) on 16 vCPUs (AMD EPYC), summing to 2.4 min."]}}